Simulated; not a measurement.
{"formula": "Ba2PrRuO6", "space_group": "Fm-3m", "property": "band gap and magnetic moments under pressure", "method": {"name": "r²SCAN, from cells of slightly less and more volume with the shape and atoms relaxed, at 0 K", "program": "our DFT code", "known_error": "In our tests of r²SCAN on nine mostly stiff crystals without moments, the gap's dE/d ln V was on average 1.0 eV from the measured one and its dE/dP 7 meV per GPa, though a soft crystal's error per GPa can be many times that, and those tests say nothing of a magnet's slopes; none of those tests used our PAW files with 4f in the core."}, "notes": ["With 4f held in the core, the band edges are those of the other electrons, and the real crystal may have a 4f level between them.", "The remaining notes are on the crystal's structure and ground state.", "Pr is calculated as trivalent, with its 4f electrons held in the core, so their moment and levels are left out. Its PAW file is pslibrary's, regenerated with an added f projector that was set by agreement with VASP.", "Pr's filled 4f level can really lie above the anions' bands, and narrow the gap greatly.", "r²SCAN can choose the wrong magnetic order, or give one to a crystal that really has none."], "caution": "Some of these results are doubtful; see the notes after them.", "values": {"gap_slope_with_pressure_meV_per_GPa": -9.3, "gap_slope_with_log_volume_eV": 1.3, "least_direct_gap_slope_with_log_volume_eV": 1.13, "log_moment_slope_with_log_volume": 0.15, "hydrostatic_bulk_modulus_GPa": 140}, "structure": {"cell": {"a": 8.554}, "sites": [["Ba", "8c", 0.25, 0.25, 0.25], ["Pr", "4a", 0, 0, 0], ["Ru", "4b", 0.5, 0.5, 0.5], ["O", "24e", 0.2719, 0, 0]], "relaxed_in": "r²SCAN", "starting_structure": "a calculated one from the Materials Project"}, "ground_state": {"method": "r²SCAN", "program": "our DFT code", "energy_above_hull_meV_per_atom": 0, "band_gap_eV": 1.0, "magnetic_order_without_4f_moments": "antiferromagnetic"}, "notes_on_the_results": {"notes": ["With 2% less and more volume (steps of 0.02 in ln V), and the shape and atoms relaxed, in the same magnetic order, the pressure changes by +2.92 and −2.66 GPa, which is a bulk modulus of 140 GPa.", "The r²SCAN gap changes by −27 meV when squeezed and by +25 meV when stretched, so dE/d ln V is 1.30 eV and dE/dP is −9.3 meV per GPa.", "The least direct gap changes by −24 meV when squeezed and by +22 meV when stretched, so its dE/d ln V is 1.13 eV and its dE/dP is −8.1 meV per GPa.", "The integral of the spin density's size, which is 0.30 μB per atom, changes by −0.30% when squeezed and by +0.29% when stretched, so d ln m/d ln V is 0.15.", "A small strain leads to a lower energy, so the structure may be unstable, and these results are for it with its symmetry kept.", "The remaining notes are on the crystal's structure and ground state.", "Without a U, the gap in r²SCAN of a compound with moments on an open d shell can be several times too narrow.", "The ground state leaves out spin–orbit coupling, which is strong on Ru, and can change or remove the moments, and with them the order and any gap."]}, "run_times": {"this_property": ["Our DFT code, r²SCAN relaxation in a fixed cell, 5 runs (20 atoms, 108 k-points, spin-polarised): from 12 s (1 step) to 19 s (3 steps) on 16 vCPUs (AMD EPYC), summing to 76 s.", "Our DFT code, r²SCAN single point with band energies, 3 runs (20 atoms, 108 k-points, bands at 16 k-points, spin-polarised): 11 to 13 s each on 16 vCPUs (AMD EPYC), summing to 36 s.", "Together these used 30 vCPU-minutes."]}}